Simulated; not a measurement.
{"formula": "InGaN2", "space_group": "Pmc2_1", "property": "effective masses", "method": {"name": "r²SCAN without spin–orbit coupling or phonons, as the bare bands' conductivity masses, averaged over each edge's carriers at 300 K", "program": "The DFT code and BoltzTraP2 26.3.1"}, "notes": ["A carrier's mass is the harmonic mean over directions.", "The distance to the next band is the least at one k-point, among the states within 0.1 eV of the edge."], "caution": "Some of these results are doubtful; see the notes after them.", "values": {"electron_mass_mₑ": 0.11, "electron_masses_by_direction_mₑ": {"along a": 0.11, "along c": 0.11, "along b": 0.11}, "electron_density_of_states_mass_mₑ": 0.1, "effective_density_of_conduction_states_at_300_K_per_cm3": 8.2e+17, "conduction_bottom_at": "Γ", "distance_to_the_next_conduction_band_eV": 2.77, "hole_mass_mₑ": 0.85, "hole_masses_by_direction_mₑ": {"along a": 0.38, "along b": 2.0, "along c": 2.3}, "hole_density_of_states_mass_mₑ": 1.2, "effective_density_of_valence_states_at_300_K_per_cm3": 3.4e+19, "valence_top_at": "Γ", "distance_to_the_next_valence_band_eV": 0.03}, "structure": {"cell": {"a": 3.344, "b": 5.855, "c": 5.452}, "sites": [["In", "2a", 0, 0.1736, 0], ["Ga", "2b", 0.5, 0.3394, 0.499], ["N", "2a", 0, 0.1838, 0.6014], ["N", "2b", 0.5, 0.3573, 0.1423]], "relaxed_in": "r²SCAN", "starting_structure": "an ordered model of a disordered alloy, made by putting other elements into a structure from the Materials Project or the Crystallography Open Database and relaxing it with the learned potential PET-OMat"}, "ground_state": {"method": "r²SCAN", "program": "dft", "energy_above_hull_meV_per_atom": 33, "magnetic_order": "none"}, "notes_on_the_results": {"notes": ["The gap of these bands, 0.85 eV, is well under HSE06's with spin–orbit coupling, 1.59, so a light band's mass is probably too light.", "The remaining notes are on the crystal's structure and ground state.", "At its size, the gap in r²SCAN is typically 20 to 40% too narrow, by our tests, and can be under half the real one."], "on_the_method": {"known_error": "These bands' gap is far from HSE06's, which our tests don't cover, and a light band's mass can then be off by a factor of two or more."}}, "run_times": {"this_property": ["r²SCAN single point with band energies, 4 runs (8 atoms, 224 k-points): from 12 s (bands at 182 k-points) to 14 s (bands at 147 k-points) on 4 vCPUs (AMD EPYC), summing to 53 s.", "r²SCAN single point with band energies, 2 runs (8 atoms, 224 k-points, bands at 320 k-points): 6 to 11 s each on 16 vCPUs (AMD EPYC).", "BoltzTraP2, band interpolation and Boltzmann transport (8 atoms, 4 bands, 511 irreducible k-points): 26 s on 4 vCPUs (Intel Xeon).", "Together these used 9.8 vCPU-minutes."]}}